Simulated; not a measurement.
{"formula": "Sr2ZnAsP", "space_group": "Cmc2_1", "property": "electronic permittivity and Born charges", "method": {"name": "HSE06 perturbation theory, with the ions held, on the structure from r²SCAN+rVV10", "program": "dft", "known_error": "In our tests of HSE06 on 19 crystals without moments, the electronic permittivity was typically 2% from the measured one, and at worst 35% too low."}, "notes": ["The indices and the reflectance, at normal incidence, hold well below the gap and above the vibrations, and the polarisability is by Clausius and Mossotti's relation. A single permittivity is a mean over directions, and the single index and the reflectance follow from the mean electronic permittivity. The principal indices are listed lowest first, and the birefringence is their spread.", "Tensors have x along a and y in the plane of a and b, and a Born tensor is that of the atom at its site's listed position, with a row for each direction of the field. An element's sites are numbered in the structure's order.", "The structure's stability wasn't tested in HSE06."], "caution": "Some of these results are doubtful; see the notes after them.", "structure": {"cell": {"a": 4.272, "b": 16.475, "c": 7.34}, "sites": [["Sr", "4a", 0, 0.0316, 0], ["Sr", "4a", 0, 0.2026, 0.3164], ["Zn", "4a", 0, 0.4063, 0.1376], ["As", "4a", 0, 0.1667, 0.7267], ["P", "4a", 0, 0.4394, 0.7967]], "relaxed_in": "r²SCAN+rVV10", "starting_structure": "a calculated one from the Open Quantum Materials Database"}, "values": {"electronic_permittivity": 8.26, "refractive_index": 2.87, "principal_refractive_indices": [2.841, 2.871, 2.911], "birefringence": 0.07, "reflectance_below_the_gap": 0.234, "electronic_polarisability_Å3_per_formula_unit": 21.8, "electronic_permittivity_tensor": [[8.47, 0, 0], [0, 8.07, 0], [0, 0, 8.24]], "born_charges_e": [{"site": "Sr1", "mean": 2.01, "tensor": [[2.23, 0, 0], [0, 1.44, -0.08], [0, -0.13, 2.38]]}, {"site": "Sr2", "mean": 2.43, "tensor": [[2.19, 0, 0], [0, 3.15, -0.58], [0, -0.62, 1.96]]}, {"site": "Zn", "mean": 1.8, "tensor": [[2.12, 0, 0], [0, 1.5, -0.12], [0, 0.3, 1.78]]}, {"site": "As", "mean": -3.01, "tensor": [[-3.39, 0, 0], [0, -3.03, -0.23], [0, 0, -2.62]]}, {"site": "P", "mean": -3.23, "tensor": [[-3.14, 0, 0], [0, -3.06, 0.54], [0, 0.28, -3.49]]}]}, "ground_state": {"method": "r²SCAN+rVV10", "program": "dft", "energy_above_hull_meV_per_atom": 9, "magnetic_order": "none"}, "notes_on_the_results": {"notes": ["Those differ slightly, which adds to the error of any difference between the runs, and can by itself fail a check.", "The field's first k-mesh was too coarse, so HSE06's response is from a finer one.", "Where the gap without exact exchange is narrow or closed, as it is here, HSE06's electronic permittivity can be far off.", "The remaining notes are on the crystal's structure and ground state.", "Another structure of this formula, one from OQMD in space group Cmc2_1 too but with its atoms arranged differently, lies 9 meV per atom below the crystal.", "At its size, the gap in r²SCAN+rVV10 is typically 20 to 40% too narrow, by our tests, and can be under half the real one."]}, "run_times": {"this_property": ["HSE06 single point (10 atoms, 45 k-points): 16 s on 16 vCPUs (AMD EPYC).", "HSE06 DFPT permittivity and Born charges with their ground state (10 atoms, 45 k-points): 10 min on 32 vCPUs (Intel Xeon).", "r²SCAN DFPT permittivity and Born charges with their ground state (10 atoms, 45 k-points): 40 s on 16 vCPUs (AMD EPYC).", "r²SCAN DFPT permittivity and Born charges with their ground state (10 atoms, 120 k-points, 540-point k-mesh for the density and further k-points of its own for the field's response): 72 s on 16 vCPUs (AMD EPYC).", "HSE06 DFPT permittivity and Born charges with their ground state (10 atoms, 144 k-points, further k-points of its own for the field's response): 6.6 min on 32 vCPUs (Intel Xeon).", "Together these used 9.4 vCPU-hours."]}}